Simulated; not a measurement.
{"formula": "BaGaAlTe4", "space_group": "P4/nbm", "property": "point defect", "of": {"defect": "Te vacancy"}, "method": {"name": "DD-RSH-CAM supercell at one k-point, with the atoms held where r²SCAN+rVV10 left them after a search in PBEsol, and corrected for its size", "program": "VASP 6.6.1, with our DFT code for the band gap and the permittivities, and pydefect 0.10.1 for the correction", "known_error": "Seven anion vacancies' levels were 0.2 eV from measured ones on average."}, "notes": ["Charges from +2 to 0 were calculated, in a supercell of 56 atoms whose images lie 13.4 Å apart. There, at one mean-value k-point, away from Γ, VASP relaxed eight defect structures with PBEsol, and then, with r²SCAN+rVV10, the best at each charge that the defect held. A relaxation stops, often at its first step in the second functional, once it is predicted to gain under 4 meV more in the first or 8 meV in the second, and that gain is counted. One that runs out of steps may have up to 50 meV left. The size correction (after Kumagai and Oba) uses a static permittivity of 9.3 to 11.8 by axis.", "Only the nearest neighbours are listed, so longer bonds may be left out.", "The remaining notes are on the crystal's structure and ground state.", "The gap in r²SCAN+rVV10 is typically 20 to 30% too narrow, by our tests.", "With spin–orbit coupling a gap in r²SCAN+rVV10 is usually too narrow, so it needn't be nearer the real one than the gap without."], "caution": "Some of these results are doubtful; see the notes after them.", "structure": {"origin_choice": 2, "cell": {"a": 8.511, "c": 6.724}, "sites": [["Ba", "2a", 0.25, 0.25, 0], ["Ga", "2c", 0.75, 0.25, 0], ["Al", "2d", 0.75, 0.25, 0.5], ["Te", "8m", 0.0812, 0.9188, 0.2525]], "relaxed_in": "r²SCAN+rVV10", "starting_structure": "a calculated one, made by putting other elements into a structure from the Materials Project or the Crystallography Open Database and relaxing it with the learned potential PET-OMat"}, "values": {"host_band_gap_eV": 2.0, "stable_charges": [2, 1, 0], "further_charges_may_be_stable": true, "transition_levels": [{"charges": "+2/+1", "above_valence_band_eV": 0.94, "below_conduction_band_eV": 1.06}, {"charges": "+1/0", "above_valence_band_eV": 1.09, "below_conduction_band_eV": 0.91}]}, "ground_state": {"method": "r²SCAN+rVV10", "program": "our DFT code", "energy_above_hull_meV_per_atom": 0, "magnetic_order": "none"}, "notes_on_the_results": {"notes": ["VASP then ran DD-RSH-CAM on three of the defect's structures and on the perfect cell, with the atoms held. Those are the states that were stable in r²SCAN or might become so, and the hybrid hasn't tested any other charge. The valence-band top is the perfect cell's highest level, moved by r²SCAN's step from its k-point to the true top, and the gap of 2.0 eV is DD-RSH-CAM's by our DFT code. These values leave out spin–orbit coupling, which narrows the ground state's gap by 0.25 eV. DD-RSH-CAM's share of exact exchange falls from 100% at short range to 15% at long range, which is the inverse of the crystal's electronic permittivity, and is half way between at 0.4 Å.", "As the Fermi level rises through the gap, the defect's charge goes from +2 to +1, then 0. (+2/+1) lies 0.94 eV above the valence-band top and 1.06 eV below the conduction-band bottom. (+1/0) lies 1.09 eV above the valence-band top and 0.91 eV below the conduction-band bottom. No negative state was found to be stable in the gap.", "Counting from the valence-band top, the study from r²SCAN+rVV10's energies, in HSE06's gap of 1.7 eV, has (+2/+1) at 0.62 eV; (+1/0) at 0.79 eV. That puts (+2/+1) 1.05 eV and (+1/0) 0.87 eV below HSE06's conduction-band bottom.", "At a charge of +2, one Al atom nearby moves 1.4 Å away from the site, and then has 4 Te at 2.57 to 2.83 Å and 1 Ga at 3.04 Å. At a charge of +1, with one unpaired electron and 89% of the atoms' spin on one Ga and three Te, one Al atom nearby moves 1.4 Å away from the site, and then has 4 Te at 2.55 to 2.83 Å and 1 Ga at 3.10 Å. At a charge of 0, one Al atom nearby moves 1.4 Å away from the site, and then has 4 Te at 2.52 to 2.88 Å.", "No run was made at a negative charge, since the search stops where PBEsol shows no level of the defect's own for more electrons, so such a state isn't ruled out.", "The charge +1 is stable by only 0.08 eV, which is within this method's error, so it may not be stable at all."]}, "run_times": {"this_property": ["Our DFT code, r²SCAN DFPT permittivity and Born charges with their ground state (14 atoms, 54 k-points, further k-points of its own for the field's response): 64 s on 16 vCPUs (AMD EPYC).", "Our DFT code, RPA@r²SCAN dielectric matrix at one q-point with its ground state (14 atoms, 2 k-points, 2,032 empty bands, 150 eV screening cutoff): 63 s on 16 vCPUs (AMD EPYC).", "Our DFT code, DD-RSH-CAM single point (14 atoms, 36 k-points): 2.0 min on 16 vCPUs (AMD EPYC).", "Our DFT code, DD-RSH-CAM's screened stand-in single point with band energies (14 atoms, 36 k-points, bands at 1 k-point): 3.7 min on 16 vCPUs (Intel Xeon).", "Our DFT code, r²SCAN single point, 2 runs (14 atoms): 13 s (24 k-points) and 21 s (72 k-points) on 4 vCPUs (AMD EPYC).", "Our DFT code, r²SCAN single point with band energies (14 atoms, 24 k-points, bands at 34 k-points): 16 s on 16 vCPUs (AMD EPYC).", "Our DFT code, r²SCAN single point with band energies, 2 runs (14 atoms, 24 k-points): 19 s (bands at 11 k-points) and 19 s (bands at 8 k-points) on 4 vCPUs (AMD EPYC).", "Our DFT code, HSE06 single point with band energies (14 atoms, 36 k-points, bands at 1 k-point): 3.0 min on 16 vCPUs (AMD EPYC).", "Our DFT code, r²SCAN single point with band energies (14 atoms, 54 k-points, bands at 4 k-points): 16 s on 4 vCPUs (AMD EPYC).", "Our DFT code, r²SCAN DFPT Γ-point phonons, permittivity and Born charges with their ground state (14 atoms, 54 k-points, further k-points of its own for the field's response): 78 s on 16 vCPUs (AMD EPYC).", "pydefect, finite-size charge corrections, 8 runs: 2 to 3 s each on 4 vCPUs, summing to 18 s.", "Its runs, timed or not, include those on the perfect crystal, and the semilocal search for the defect's structures."]}}